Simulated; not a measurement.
{"property": "charge levels of a point defect", "host": "bixbyite Sc₂O₃", "formula": "Sc2O3", "space_group": "Ia-3", "defect": "a vacancy of Sc", "symbol": "v_Sc", "method": "The defects' values and the gaps are calculated by DFT, and not measured. The main ones are the hybrid HSE06's, with PBE0's and r²SCAN's beside them where those were obtained. The program is the DFT code (and for some runs version 0.2.0), a plane-wave PAW code, at 420 eV, with one mean-value k-point in each supercell. In every functional the cell is held at r²SCAN's lattice, and the host's sites and the distances between them are r²SCAN's. At each charge r²SCAN relaxed many starts in the small cell (sites, bonds made or broken, spins and random moves), and the best of those in the main cell. HSE06 then relaxed the best few at the charges that might be stable, with further starts where a carrier might settle on one atom. PBE0, whose gap is wider, relaxed HSE06's lowest states again. Charged cells have Kumagai and Oba's correction (Phys. Rev. B 89, 195205), by our own code, with the static permittivity. Band edges are the perfect crystal's in the same functional, a hybrid's from a coarse mesh plus r²SCAN's change to a fine one, and they aren't shifted to the measured gap. As a check of the size, r²SCAN's lowest structures were relaxed again in the large cell. There is no spin–orbit coupling, dispersion term or vibrational energy. Each run's spin is collinear and fixed. Open shells with no net spin were tried only on dangling bonds in a covalent crystal, or where some moments had turned over by themselves. Holes on separate anions were mostly tried only with parallel spins, so their net spin is undecided.", "known_error": "Against 60 measured levels of pairs, most of them in Si and none a deep one in an oxide, this method's HSE06 missed by 0.09 eV on average and by at most 0.42, so close levels or spins may be in the wrong order, and 14 of the 60 came out metastable or at or beyond a band's edge. Against 18 measured binding energies HSE06 missed by 0.21 eV on average and by at most 0.74, nearly always binding too strongly. Other functionals' values weren't checked against measurements. Levels in wide-gap oxides and nitrides are probably less sure, since they move with the share of exact exchange. The large cell moved about 95% of r²SCAN's levels and bindings by 0.09 eV or less, though it tends to move a layered host's further. Searching 61 defects again, with three times the random moves, found a lower state in HSE06 for 5 of them, by 0.2 to 0.5 eV, and at 7 of 183 stable charges.", "definitions": "Each charge has the lowest sites, shape and spin that were found for it, so a level may join states on unlike sites. Levels are thermodynamic. Stable charges, structures and unlabelled values are HSE06's. A level at or just beyond an edge is of a localised state, and may lie inside the real gap, above all where HSE06's is too narrow. Another functional's values are for the same charges, from its own valence band, and may lie outside its own gap. They're left out where no such state was obtained in it, or its lowest isn't counted. A state isn't counted if a carrier has over 30% of its weight spread on the far half of the atoms, so shallow, hydrogen-like levels are missing, and such a donor or acceptor shows as charged across the gap. Nor is one in which the host breaks down at an extreme charge, by joining its anions with more holes than the parts bring or by further atoms leaving their sites, though most that have a milder charge's shape do count, as do most pairs with v_O at +2. Such states weren't searched in full. A state's energy is its cell's less the perfect cell's, with its electrons exchanged at the valence band's top and no reservoir for its atoms. Its nearest atoms are in Å from its middle. An atom's moment is the spin in its share of the cell, which can be a neighbour's dangling bond's. A small v is a vacancy.", "notes_with_values_in_HSE06_unless_they_name_another_method": ["Some of these results are doubtful; see the notes after them."], "band_gap_eV": {"HSE06": 5.7, "PBE0": 6.45, "r2SCAN": 4.44}, "stable_charges_in_HSE06": [2, 1, 0, -3], "charge_transition_levels": [{"transition": "(+2/+1)", "above_valence_band_eV": {"HSE06": 0.69, "PBE0": 1.07, "r2SCAN": 0.02, "r2SCAN_in_the_large_cell": 0.03}, "below_conduction_band_in_HSE06_eV": 5.01}, {"transition": "(+1/0)", "above_valence_band_eV": {"HSE06": 0.89, "PBE0": 1.27, "r2SCAN": 0.24, "r2SCAN_in_the_large_cell": 0.25}, "below_conduction_band_in_HSE06_eV": 4.8}, {"transition": "(0/-3)", "above_valence_band_eV": {"HSE06": 1.77, "PBE0": 2.15, "r2SCAN": 0.96, "r2SCAN_in_the_large_cell": 0.98}, "below_conduction_band_in_HSE06_eV": 3.92}], "levels_of_metastable_charges_between": [{"transition": "(0/-1)", "above_valence_band_eV": {"HSE06": 2.01, "PBE0": 2.39, "r2SCAN": 1.21, "r2SCAN_in_the_large_cell": 1.21}, "below_conduction_band_in_HSE06_eV": 3.69}, {"transition": "(-1/-2)", "above_valence_band_eV": {"HSE06": 1.84, "PBE0": 2.22, "r2SCAN": 0.92, "r2SCAN_in_the_large_cell": 0.94}, "below_conduction_band_in_HSE06_eV": 3.85}, {"transition": "(-2/-3)", "above_valence_band_eV": {"HSE06": 1.47, "PBE0": 1.85, "r2SCAN": 0.76, "r2SCAN_in_the_large_cell": 0.78}, "below_conduction_band_in_HSE06_eV": 4.23}], "states": [{"method": "HSE06", "charge": 2, "stable_for_fermi_levels_eV": [0.0, 0.69], "net_spin_μB": 1, "structure": "A 6-fold site of Sc is empty. Of the host's other atoms, these have drawn together: O–O from 2.84 to 1.30 Å. Of the host's other atoms, these have drawn apart: Sc–O from 2.16 to 3.07 Å and Sc–O from 2.16 to 3.06 Å. Its largest moments, in μB, are -0.85 on O, 0.85 on O, 0.48 on O and 0.47 on O. With opposed moments it may be a broken-symmetry stand-in, in which case the true spin state and the gaps to other spins may differ.", "energy_eV": {"HSE06": 2147.816}, "of_which_Kumagai_Oba_correction_eV": 0.047, "nearest_atoms": ["O -0.48 1.71 -0.44", "O 0.49 1.71 0.44", "O 1.22 -1.22 1.54", "O -1.22 -1.23 -1.54", "O -1.70 -0.85 1.37", "O 1.70 -0.85 -1.37"], "next_state_found": {"method": "HSE06", "higher_by_eV": {"HSE06": 0.0}, "net_spin_μB": 3, "structure": "A 6-fold site of Sc is empty. Of the host's other atoms, these have drawn together: O–O from 2.84 to 1.30 Å. Of the host's other atoms, these have drawn apart: Sc–O from 2.16 to 3.07 Å and Sc–O from 2.16 to 3.07 Å. Its largest moments, in μB, are 0.85 on O, 0.85 on O, 0.48 on O and 0.48 on O."}}, {"method": "HSE06", "charge": 1, "stable_for_fermi_levels_eV": [0.69, 0.89], "net_spin_μB": 0, "structure": "A 6-fold site of Sc is empty. Of the host's other atoms, these have drawn together: O–O from 2.84 to 1.30 Å. Of the host's other atoms, these have drawn apart: Sc–O from 2.16 to 3.09 Å and Sc–O from 2.16 to 3.04 Å. Its largest moments, in μB, are -0.85 on O, 0.49 on O and 0.45 on O. With opposed moments it may be a broken-symmetry stand-in, in which case the true spin state and the gaps to other spins may differ.", "energy_eV": {"HSE06": 2148.503}, "of_which_Kumagai_Oba_correction_eV": -0.077, "nearest_atoms": ["O -0.46 1.73 -0.41", "O 0.51 1.72 0.46", "O -1.27 -1.16 -1.51", "O 1.22 -1.21 1.54", "O 1.73 -0.85 -1.37", "O -1.72 -0.86 1.43"], "next_state_found": {"method": "HSE06", "higher_by_eV": {"HSE06": 0.01}, "net_spin_μB": 2, "structure": "A 6-fold site of Sc is empty. Of the host's other atoms, these have drawn together: O–O from 2.84 to 1.30 Å. Of the host's other atoms, these have drawn apart: Sc–O from 2.16 to 3.08 Å and Sc–O from 2.16 to 3.05 Å. Its largest moments, in μB, are 0.85 on O, 0.49 on O and 0.46 on O."}}, {"method": "HSE06", "charge": 0, "stable_for_fermi_levels_eV": [0.89, 1.77], "net_spin_μB": 1, "structure": "A 6-fold site of Sc is empty. Of the host's other atoms, these have drawn together: O–O from 2.84 to 1.30 Å. Of the host's other atoms, these have drawn apart: Sc–O from 2.16 to 3.08 Å and Sc–O from 2.16 to 3.06 Å. Its largest moments, in μB, are 0.47 on O and 0.47 on O.", "energy_eV": {"HSE06": 2149.396}, "of_which_Kumagai_Oba_correction_eV": 0, "nearest_atoms": ["O 0.49 1.74 0.44", "O -0.48 1.75 -0.43", "O 1.27 -1.16 1.52", "O -1.27 -1.16 -1.52", "O 1.75 -0.87 -1.43", "O -1.75 -0.87 1.43"], "next_state_found": {"method": "HSE06", "higher_by_eV": {"HSE06": 1.33}, "net_spin_μB": 3, "structure": "A 6-fold site of Sc is empty. Its largest moments, in μB, are 0.87 on O, 0.86 on O and 0.85 on O."}}, {"method": "HSE06", "charge": -1, "stable_for_fermi_levels_eV": null, "net_spin_μB": 0, "structure": "A 6-fold site of Sc is empty. Of the host's other atoms, these have drawn together: O–O from 2.84 to 1.46 Å. Of the host's other atoms, these have drawn apart: Sc–O from 2.16 to 3.00 Å and Sc–O from 2.16 to 3.00 Å.", "energy_eV": {"HSE06": 2151.405}, "of_which_Kumagai_Oba_correction_eV": 0.277}, {"method": "HSE06", "charge": -2, "stable_for_fermi_levels_eV": null, "net_spin_μB": 1, "structure": "A 6-fold site of Sc is empty. Its largest moments, in μB, are 0.86 on O.", "energy_eV": {"HSE06": 2153.25}, "of_which_Kumagai_Oba_correction_eV": 0.758}, {"method": "HSE06", "charge": -3, "stable_for_fermi_levels_eV": [1.77, 5.7], "net_spin_μB": 0, "structure": "A 6-fold site of Sc is empty.", "energy_eV": {"HSE06": 2154.718}, "of_which_Kumagai_Oba_correction_eV": 1.42, "nearest_atoms": ["O 1.42 -1.13 -1.58", "O 1.13 -1.58 1.42", "O 1.58 1.42 1.13", "O -1.13 1.58 -1.42", "O -1.42 1.13 1.58", "O -1.58 -1.42 -1.13"], "next_state_found": {"method": "HSE06", "higher_by_eV": {"HSE06": 0.24}, "net_spin_μB": 0, "structure": "A 6-fold site of Sc is empty."}}, {"method": "HSE06", "charge": -4, "stable_for_fermi_levels_eV": null, "net_spin_μB": 1, "structure": "A 6-fold site of Sc is empty. No atom near it has a moment of 0.1 μB.", "energy_eV": {"HSE06": 2161.25}, "of_which_Kumagai_Oba_correction_eV": 2.174}, {"method": "HSE06", "charge": -5, "stable_for_fermi_levels_eV": null, "net_spin_μB": 0, "structure": "A 6-fold site of Sc is empty.", "energy_eV": {"HSE06": 2167.619}, "of_which_Kumagai_Oba_correction_eV": 3.252}], "search": {"charges_tried": [-5, -4, -3, -2, -1, 0, 1, 2, 3], "r2SCAN_relaxations_in_the_small_cell": 557, "r2SCAN_relaxations_in_the_main_cell": 54, "HSE06_relaxations": 47}, "host_crystal": {"lattice": "relaxed in r²SCAN", "primitive_cell_Å": ["4.9176 4.9176 4.9176", "4.9176 -4.9176 -4.9176", "-4.9176 4.9176 -4.9176"], "atoms_Å": ["Sc 0.0000 0.0000 0.0000", "Sc 0.0000 4.9176 0.0000", "Sc 0.0000 0.0000 -4.9176", "Sc 4.9176 0.0000 0.0000", "Sc -2.1054 4.9176 -2.4588", "Sc 7.0231 0.0000 -2.4588", "Sc 2.1054 0.0000 -2.4588", "Sc 2.8122 4.9176 -2.4588", "Sc 2.4588 2.8122 0.0000", "Sc 2.4588 2.1054 -4.9176", "Sc 7.3764 2.1054 0.0000", "Sc -2.4588 2.8122 -4.9176", "Sc 0.0000 2.4588 -7.0231", "Sc 4.9176 2.4588 2.1054", "Sc 4.9176 2.4588 -2.8122", "Sc 0.0000 2.4588 -2.1054", "O 0.9392 1.3915 -3.6275", "O 3.9784 3.5261 -1.2901", "O -0.9392 3.5261 -3.6275", "O 5.8568 1.3915 -1.2901", "O 0.9392 8.4438 -1.2901", "O 3.9784 -3.5261 -3.6275", "O -0.9392 6.3091 -1.2901", "O 5.8568 -1.3915 -3.6275", "O 1.2901 5.8568 -3.5261", "O 3.6275 -0.9392 -1.3915", "O 1.2901 3.9784 -1.3915", "O 3.6275 0.9392 -3.5261", "O 3.6275 5.8568 3.5261", "O 1.2901 -0.9392 -8.4438", "O 3.6275 3.9784 1.3915", "O 1.2901 0.9392 -6.3091", "O 1.3915 6.2077 0.9392", "O 3.5261 -1.2901 -5.8568", "O 3.5261 6.2077 -0.9392", "O 1.3915 -1.2901 -3.9784", "O 3.5261 3.6275 -3.9784", "O 1.3915 1.2901 -0.9392", "O 1.3915 3.6275 -5.8568", "O 3.5261 1.2901 0.9392"], "static_permittivity_in_r2SCAN_xx_yy_zz": [15.6, 15.6, 15.6], "supercells": {"small": {"atoms": 80, "nearest_image_Å": 9.8}, "main": {"atoms": 160, "nearest_image_Å": 13.9, "matrix": [[1, 2, 1], [-2, -1, -1], [-1, 0, 1]], "k_point": [-0.02, -0.23, 0.5]}, "large": {"atoms": 320, "nearest_image_Å": 17}}}, "notes_on_the_results": {"notes_with_values_in_HSE06_unless_they_name_another_method": ["v_Sc(+2) has another spin within 0.1 eV, so its spin is undecided.", "v_Sc(+2) has more bonds between the host's anions than at -3, so its further holes may be held by the rearranged host as much as by the defect.", "v_Sc(+1) has another spin within 0.1 eV, so its spin is undecided.", "v_Sc(+1) has more bonds between the host's anions than at -3, so its further holes may be held by the rearranged host as much as by the defect.", "The search of v_Sc(+2) was cut short, or few of its relaxations ended as this defect, so a lower state may be missing.", "v_Sc(+3) has a state in which atoms of the host have joined or left their sites to take the further holes, which isn't counted. It would lie under the less positive charges for a Fermi level below 0.80 eV.", "In HSE06 the host traps a hole by itself, 0.19 eV from the band's edge, so a further one that a defect holds no more than 0.05 eV deeper isn't counted."]}, "run_times": ["search of many r²SCAN relaxations, four at a time, in the small cell, 9 runs (79 atoms): 347 to 4,552 s each on 16 vCPUs (AMD EPYC).", "r²SCAN relaxation, in the main cell, 55 runs: 52 to 419 s each on 8 vCPUs (AMD EPYC).", "HSE06 band edges, in the primitive cell (40 atoms): 11 s on 32 vCPUs (AMD EPYC).", "r²SCAN band edges, in the primitive cell, 2 runs (40 atoms): 11 to 17 s each on 32 vCPUs (AMD EPYC).", "HSE06 relaxation, in the main cell, 48 runs: 6 to 30 s each on one H100.", "HSE06 relaxation, in the main cell, which ended unfinished: 21 s on one H100.", "r²SCAN relaxation, in the large cell, 7 runs: 5 to 13 s each on one H100.", "PBE0 relaxation, in the main cell, 7 runs: 6 to 12 s each on one H100.", "PBE0 band edges, in the primitive cell (40 atoms): 13 s on 32 vCPUs (AMD EPYC)."]}